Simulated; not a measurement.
{"formula": "Mn5Co4Ru", "space_group": "P4/mmm", "property": "plasma frequency and Fermi velocity", "method": {"name": "r²SCAN", "program": "The DFT code and BoltzTraP2 26.3.1", "known_error": "In our tests on 28 metals, its plasma frequencies missed the measured ones by 13% in the median and were mostly too high, most of all in the magnets Fe and FeSn, at 1.7 and 2.6 times the measured."}, "notes": ["BoltzTraP2 interpolated the bands from 432 irreducible k-points. The sums over the Fermi surface are at 300 K, without spin–orbit coupling. The plasma frequency is Drude's, unscreened. All electrons are taken to have one mean free path λ, which isn't calculated. Correlations that make electrons heavier are left out.", "These are the figures of the magnetic order that is given, and can change much with that order.", "The remaining notes are on the crystal's structure and ground state.", "r²SCAN puts the magnetic metals Cr, Fe and Co too low in energy beside many of their compounds, so one that has been made can seem unstable, most of all where that element is among its competing phases.", "r²SCAN can give a metal moments that are too large, or that the real one lacks, and can choose the wrong order.", "r²SCAN's large moments on Mn made several metals' volumes over 5% too large in our tests."], "values": {"plasma_frequency_eV": 3.76, "rms_fermi_velocity_1e5_m_per_s": 3.11, "resistivity_times_mean_free_path_1e-16_ohm_m2": 12.6, "lowest_plasma_frequency_eV": 3.33, "highest_plasma_frequency_eV": 3.95, "resistivity_times_mean_free_path_along_best_axis_1e-16_ohm_m2": 11.2, "resistivity_times_mean_free_path_along_worst_axis_1e-16_ohm_m2": 16.7, "spin_polarisation_of_current_percent": 47}, "structure": {"cell": {"a": 2.863, "c": 14.515}, "sites": [["Mn", "1a", 0, 0, 0], ["Mn", "2g", 0, 0, 0.1943], ["Mn", "2g", 0, 0, 0.3889], ["Co", "2h", 0.5, 0.5, 0.0969], ["Co", "2h", 0.5, 0.5, 0.293], ["Ru", "1d", 0.5, 0.5, 0.5]], "relaxed_in": "r²SCAN", "starting_structure": "a calculated one from the Alexandria database"}, "ground_state": {"method": "r²SCAN", "program": "dft", "energy_above_hull_meV_per_atom": 57, "magnetic_order": "ferrimagnetic"}, "notes_on_the_results": {"notes": ["The plasma frequency is 3.95 eV in the ab plane and 3.33 along c, with a root mean square of 3.76.", "The resistivity times λ is 11.2 × 10⁻¹⁶ Ω m² in the ab plane and 16.7 along c, with a harmonic mean of 12.6.", "The mean plasma frequency is 3.22 eV for the majority spin and 1.94 eV for the minority spin, which add in squares. In these sums the two spins have 0.58 and 0.08 states per eV and atom, with root-mean-square velocities of 2.85 and 4.54 × 10⁵ m/s. With one relaxation time, the current's spin polarisation is 47%, in favour of the majority spin."]}, "run_times": {"this_property": ["r²SCAN single point with band energies, 6 runs (10 atoms, 784 k-points, spin-polarised): from 11 s (bands at 84 k-points) to 64 s (bands at 216 k-points) on 16 vCPUs, summing to 3.3 min.", "BoltzTraP2, band interpolation and Boltzmann transport, 3 runs (10 atoms, 16 bands): from 6 s (84 irreducible k-points) to 8 s (432 irreducible k-points) on 4 vCPUs (Intel Xeon), summing to 21 s.", "Together these used 55 vCPU-minutes."]}}